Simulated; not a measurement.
{"case": "La in place of Co at the interface of CoSi₂(110) on Si(110)", "method": "The results below are calculated by density functional theory, and not measured. Each follows the name of its functional. The learned potential PET-MAD relaxed 119 starting structures. From its lowest, undistorted sites and displacements of the best, r²SCAN in our DFT code (PAW, 500 eV, Gaussian smearing of 0.1 eV) relaxed 15 to 0.02 eV/Å on a shifted 3×3 k-mesh, and gave the listed sites' values on 6×5. The slab has a dipole correction. Its two ends are held, at the distance that PET-MAD's relaxation or else the clean cell gave, unless r²SCAN's stress across it was over 0.3 GPa and so reset that. HSE06, also in our DFT code, ran on the whole cell at r²SCAN's structures. Its value is its difference from r²SCAN on 4×3, added to r²SCAN's. Taking that on 3×3 instead moves the energies and shifts that are given by up to 0.03 eV. For 3 of HSE06's sites our DFT code warned that a state with a gap or unpaired electrons might lie lower, which wasn't pursued. Band edges are the bulk crystal's in the same functional, placed in the cell by the potential at its atoms. For the lower density, only each region's lowest site, and any undistorted rival of a distorted one, were relaxed again by r²SCAN in a wider cell, with spin where they had it and values on 3×3. The meshes leave a change of under about 0.03 eV between the densities unresolved. A site has spin only where a moment is given. Nothing has spin–orbit coupling.", "check_against_measurements": "This method failed its check against measurements: r²SCAN missed 14 segregation and partition energies at silicides and germanides by 0.46 eV (root mean square), against 0.28 eV for guessing zero, though nearly all of those rest on one study each and about half weren't at equilibrium. Its shifts at the lowest site missed 22 measured changes in the effective barrier, mostly at unknown densities of dopant, by 0.26 eV, against 0.29 eV for guessing no change, and had the right sign for only 11 of the 15 that were 0.1 eV or more. No measurement tested the segregation energy from the semiconductor's interior, which site is lowest, the barriers themselves, or any value in HSE06 or at the lower density.", "numerical_checks": "In 24 cases at contacts, r²SCAN single points in VASP came within 0.08 eV of our DFT code's for one segregation energy each and any shift, and a finer k-mesh moved those by up to 0.04 eV. A longer search found no lower site for that energy but for a form of Se in Si that only a dense sheet can take. A slab thinner by a fifth moved four dopants' energies at one contact by up to 0.07 eV from the semiconductor's interior and 0.13 eV from the metal's.", "limits": "This is one ordered interface at 0 K, with one dopant atom in each cell. It has no steps, dislocations, vacancies, clusters or second phases, which can dominate a real sample, and nothing tests whether so much of the dopant would dissolve.", "interface": "Calculated figures here are r²SCAN's, unless another method is named. CoSi₂ (fluorite type, space group Fm-3m, with a = 5.32 Å before straining) is laid with its (110) face on Si(110), and its [0 0 1] direction along the semiconductor's [0 0 1]. The semiconductor has r²SCAN's own lattice, and the contact is strained to fit it, by +2.4% both along that direction and across it. That leaves it under a mean tension of 4.4 GPa, which a relaxed film lacks. That stress lowers a dopant's energy inside the contact by about 0.14 eV for each 5 Å³ that it adds, and does the opposite for one that shrinks the crystal. The Si ends in a plane of 6 Si. The next plane has 6 Si and 3 Co, and the one over it 6 Si and 3 Co. The bonds from the semiconductor to the contact, up to 1.2 times the sum of the covalent radii, are 3 Si–Si of 2.34 Å and 3 Si–Co of 2.32 Å. The slab has 29 Å of the semiconductor under 15 Å of the contact. The contact's far face is held on the strained crystal's sites, and is bare. Hydrogen closes every bond of the semiconductor's far face. The learned potential PET-MAD searched over where each crystal ends and how the two lie, with single atoms of Co and Si added or removed, and r²SCAN relaxed 7 of its lowest structures. The lowest of those was taken. Short anneals with that potential then found no lower arrangement of the same atoms. The search may have missed a lower structure, and kept only abrupt ones, so any mixing or further reaction of the two crystals is left out. The structure wasn't compared with a measured one.", "definitions": "The segregation energy is that of the cell with La on the lowest site found at the interface, less that with it on the lowest found in one side's interior, both in place of Co. It is negative where the dopant prefers the interface, which reaches from about 3.9 Å under the boundary to 3.7 Å over it. The boundary is the height at which Si, below, meets CoSi₂. The energies in sites count from that lowest site at the interface. Every cell is neutral and has one dopant, so in an interior too the dopants form a sheet. Its carriers can pass to the other side, 1 to 2 nm away, so that reference isn't a bulk crystal's at a set Fermi level. The shift is the doped cell's barrier for electrons less the clean cell's, from the electrostatic potential at the deep atoms of each side, so that it includes any band bending in the first 1 to 2 nm. The barrier for holes changes by as much the other way. A barrier lies between the Fermi level and a band edge of bulk Si, and is negative where the Fermi level is in that band. La was also tried in place of Si or as an interstitial, with DFT only where the potential put that near the lowest. Sites that replace different atoms are compared at the chemical potentials that the crystals Si and CoSi₂ set.", "warnings": ["In r²SCAN the fit leaves CoSi₂ under a mean tension of 4.4 GPa, which can move a misfitting dopant's energy there by tenths of an eV from a relaxed film's.", "Some of these results are doubtful; see the notes after them."], "dopant_density_in_1e14_per_cm2": 1.59, "segregation_energy_eV": {"from the interior of CoSi₂": {"r2SCAN": -2.56, "HSE06": -2.58}}, "electron_barrier_shift_eV": {"r2SCAN": -0.07, "HSE06": -0.08}, "lowest_site_at_the_interface": {"relaxed_in": "r2SCAN", "place": "the interface", "sort": "in place of Co", "height_over_the_boundary_A": -0.1, "neighbours": "13 Si at 2.88 to 3.58 Å and 2 Co at 3.57 to 3.63 Å", "replaces_atom": 92, "moved_off_that_site_A": 1.4, "largest_move_of_another_atom_A": 1.3}, "barriers_eV": {"r2SCAN": {"clean": {"for electrons": 0.33, "for holes": 0.45}, "doped": {"for electrons": 0.26, "for holes": 0.52}}, "HSE06": {"clean": {"for electrons": 0.45, "for holes": 0.7}, "doped": {"for electrons": 0.37, "for holes": 0.78}}}, "at_a_lower_density_in_r2SCAN": {"dopant_density_in_1e14_per_cm2": 0.8, "segregation_energy_eV": {"from the interior of CoSi₂": -2.02}, "electron_barrier_shift_eV": -0.02, "neighbours_at_the_interface": "13 Si at 2.79 to 3.70 Å and 2 Co at 3.55 to 3.70 Å"}, "over_all_sorts_of_site_in_r2SCAN": {"lowest_sort": {"at the interface": "in place of Si", "inside Si": "in place of Si", "inside CoSi₂": "in place of Si"}, "segregation_energy_eV": {"from the interior of Si": -3.15, "from the interior of CoSi₂": -3.91}, "electron_barrier_shift_eV": 0.12}, "sites": [{"relaxed_in": "r2SCAN", "place": "the interior of Si", "sort": "in place of Si", "height_over_the_boundary_A": -16.7, "neighbours": "9 Si at 2.83 to 3.62 Å", "replaces_atom": 45, "moved_off_that_site_A": 0.9, "largest_move_of_another_atom_A": 1.0, "counts_as_the_interface": false, "energy_eV": {"r2SCAN": 1.73}}, {"relaxed_in": "r2SCAN", "place": "the first atomic layer of Si", "sort": "in place of Si", "height_over_the_boundary_A": -0.9, "neighbours": "10 Si at 3.04 to 3.57 Å and 2 Co at 3.30 to 3.35 Å", "replaces_atom": 90, "moved_off_that_site_A": 1.1, "largest_move_of_another_atom_A": 1.4, "counts_as_the_interface": true, "energy_eV": {"r2SCAN": -1.42, "HSE06": -1.38}, "electron_barrier_shift_eV": {"r2SCAN": 0.12, "HSE06": 0.16}}, {"relaxed_in": "r2SCAN", "place": "the interface", "sort": "in place of Co", "height_over_the_boundary_A": -0.1, "neighbours": "12 Si at 2.78 to 3.60 Å and 2 Co at 3.64 to 3.66 Å", "replaces_atom": 92, "moved_off_that_site_A": 1.3, "largest_move_of_another_atom_A": 1.0, "counts_as_the_interface": true, "energy_eV": {"r2SCAN": 0.31}, "electron_barrier_shift_eV": {"r2SCAN": -0.12}}, {"relaxed_in": "r2SCAN", "place": "the interface", "sort": "in place of Co", "height_over_the_boundary_A": -0.1, "neighbours": "13 Si at 2.88 to 3.58 Å and 2 Co at 3.57 to 3.63 Å", "replaces_atom": 92, "moved_off_that_site_A": 1.4, "largest_move_of_another_atom_A": 1.3, "counts_as_the_interface": true, "energy_eV": {"r2SCAN": 0.0, "HSE06": 0.0}, "electron_barrier_shift_eV": {"r2SCAN": -0.07, "HSE06": -0.08}}, {"relaxed_in": "r2SCAN", "place": "the interior of CoSi₂", "sort": "in place of Co", "height_over_the_boundary_A": 8.0, "neighbours": "8 Si at 2.69 to 3.03 Å and 6 Co at 3.36 to 3.71 Å", "replaces_atom": 133, "moved_off_that_site_A": 0.6, "largest_move_of_another_atom_A": 0.8, "counts_as_the_interface": false, "energy_eV": {"r2SCAN": 2.56, "HSE06": 2.58}}, {"relaxed_in": "r2SCAN", "place": "the interior of CoSi₂", "sort": "in place of Si", "height_over_the_boundary_A": 8.2, "neighbours": "4 Co at 2.40 to 2.68 Å and 6 Si at 2.85 to 2.97 Å", "replaces_atom": 134, "counts_as_the_interface": false, "energy_eV": {"r2SCAN": 2.49}}, {"relaxed_in": "r2SCAN", "place": "the interior of CoSi₂", "sort": "in place of Co", "height_over_the_boundary_A": 9.8, "neighbours": "8 Si at 2.68 to 3.04 Å and 6 Co at 3.33 to 3.78 Å", "replaces_atom": 136, "moved_off_that_site_A": 0.6, "largest_move_of_another_atom_A": 0.8, "counts_as_the_interface": false, "energy_eV": {"r2SCAN": 2.61}}], "change_in_an_electrons_potential_energy": {"about": "In r²SCAN, with the dopant on that lowest site: the median over the other atoms in slices of 4 Å, against the deep atoms of Si.", "height_over_the_boundary_A": [-30, -26, -21, -17, -13, -10, -6, -2, 2, 6, 10, 15], "eV": [0.0, 0.0, 0.0, 0.0, 0.0, 0.0, 0.0, 0.03, 0.06, 0.04, 0.07, 0.07]}, "structures": {"about": "Cartesian positions in Å, both relaxed in r²SCAN. The doped one has the lowest site at the interface, and began from PET-MAD's relaxed structure. Atoms count from 1.", "cell": [[3.8496, 5.4442, 0.0], [-7.6993, 5.4442, 0.0], [0.0, 0.0, 59.6673]], "boundary_z": 37.56, "held_atoms": [1, 2, 3, 4, 13, 14, 15, 16, 25, 26, 27, 28, 37, 38, 39, 40, 41, 42, 142, 143, 144, 145, 146, 147, 160, 161, 162, 163, 164, 165, 178, 179, 180, 181, 182, 183], "clean": ["Si -1.931 8.171 7.786", "Si -3.855 4.066 7.786", "Si -3.855 5.439 9.695", "Si -1.931 6.798 9.695", "Si -1.931 8.159 11.618", "Si -3.856 4.076 11.617", "Si -3.856 5.435 13.541", "Si -1.931 6.797 13.541", "Si -1.932 8.156 15.465", "Si -3.856 4.073 15.465", "Si -3.857 5.433 17.390", "Si -1.932 6.794 17.390", "Si 1.919 2.726 7.786", "Si -3.856 9.510 7.786", "Si 3.844 5.439 9.695", "Si -5.780 6.798 9.695", "Si 1.919 2.715 11.618", "Si -3.856 9.520 11.617", "Si 3.843 5.435 13.541", "Si -5.781 6.797 13.541", "Si 1.918 2.712 15.465", "Si -3.856 9.518 15.465", "Si 3.842 5.433 17.390", "Si -5.782 6.794 17.390", "Si -1.930 2.726 7.786", "Si -0.006 4.066 7.786", "Si -0.006 5.439 9.695", "Si 1.919 6.798 9.695", "Si -1.931 2.715 11.617", "Si -0.006 4.075 11.617", "Si -0.007 5.435 13.541", "Si 1.918 6.797 13.540", "Si -1.932 2.712 15.465", "Si -0.007 4.073 15.465", "Si -0.007 5.433 17.390", "Si 1.918 6.794 17.390", "H -1.930 7.303 6.570", "H -3.856 4.933 6.570", "H -5.779 7.303 6.570", "H -3.856 10.378 6.570", "H -1.930 1.859 6.569", "H -0.006 4.934 6.570", "Si -1.933 8.154 19.315", "Si -3.857 4.071 19.314", "Si -3.858 5.431 21.239", "Si -1.933 6.792 21.240", "Si -1.933 8.152 23.165", "Si -3.858 4.069 23.162", "Si -3.859 5.429 25.087", "Si -1.934 6.790 25.090", "Si -1.934 8.149 27.016", "Si -3.859 4.066 27.010", "Si -3.859 5.426 28.933", "Si -1.934 6.787 28.943", "Si -1.935 8.147 30.871", "Si -3.859 4.063 30.853", "Si 1.917 2.710 19.315", "Si -3.857 9.515 19.314", "Si 3.841 5.431 21.239", "Si -5.782 6.792 21.240", "Si 1.916 2.708 23.165", "Si -3.858 9.513 23.162", "Si 3.841 5.429 25.087", "Si -5.783 6.790 25.090", "Si 1.915 2.705 27.016", "Si -3.859 9.511 27.010", "Si 3.840 5.426 28.933", "Si -5.784 6.787 28.943", "Si 1.915 2.703 30.871", "Si -3.859 9.507 30.853", "Si -1.933 2.710 19.315", "Si -0.008 4.071 19.314", "Si -0.008 5.431 21.239", "Si 1.917 6.792 21.240", "Si -1.933 2.708 23.165", "Si -0.008 4.069 23.162", "Si -0.009 5.429 25.087", "Si 1.916 6.790 25.090", "Si -1.934 2.705 27.016", "Si -0.009 4.066 27.010", "Si -0.010 5.426 28.933", "Si 1.915 6.787 28.943", "Si -1.935 2.703 30.871", "Si -0.010 4.063 30.853", "Si -3.861 5.427 32.769", "Si -1.935 6.786 32.802", "Si -1.937 8.145 34.738", "Si -3.861 4.051 34.671", "Si -3.864 5.401 36.583", "Si -1.937 6.866 36.732", "Si -3.852 9.702 38.624", "Co -1.927 8.334 38.517", "Si -3.853 7.217 38.647", "Co -3.852 5.763 40.330", "Si -5.778 4.417 40.329", "Si -5.775 7.059 40.430", "Co -1.929 8.495 42.187", "Si -3.858 7.157 42.209", "Si -3.851 9.812 42.200", "Si 3.839 5.427 32.769", "Si -5.785 6.786 32.802", "Si 1.913 2.701 34.737", "Si -3.861 9.495 34.671", "Si -3.865 10.845 36.583", "Si -5.787 6.866 36.732", "Si -0.002 4.258 38.624", "Co 1.922 2.890 38.517", "Si -0.003 1.773 38.647", "Co -0.002 0.319 40.330", "Si 1.921 4.417 40.329", "Si -1.925 1.615 40.430", "Co 1.920 3.050 42.187", "Si -0.008 1.713 42.209", "Si -0.002 4.367 42.200", "Si -0.011 5.427 32.769", "Si 1.914 6.786 32.802", "Si -1.937 2.701 34.737", "Si -0.012 4.051 34.671", "Si -0.015 5.401 36.582", "Si -1.938 1.421 36.732", "Si -3.852 4.258 38.624", "Co -1.927 2.890 38.517", "Si -0.003 7.217 38.647", "Co -0.002 5.763 40.330", "Si -1.928 4.417 40.329", "Si -1.926 7.059 40.430", "Co -1.929 3.050 42.187", "Si -0.008 7.157 42.209", "Si -3.851 4.367 42.200", "Co -0.007 5.763 44.041", "Si -1.934 4.454 44.033", "Si -1.929 7.079 44.030", "Co -1.931 3.039 45.856", "Si -0.009 7.176 45.861", "Si -3.854 4.348 45.863", "Co -0.009 5.762 47.708", "Si -1.936 4.451 47.682", "Si -1.931 7.069 47.681", "Co -1.935 3.035 49.510", "Si -0.013 7.189 49.512", "Si -3.857 4.328 49.501", "Co -0.012 5.755 51.332", "Si -1.937 4.436 51.332", "Si -1.937 7.074 51.332", "Co -1.938 3.033 53.167", "Si -0.013 7.158 53.167", "Si -3.863 4.352 53.167", "Co -0.007 0.319 44.040", "Si 1.915 4.454 44.033", "Si -1.929 1.635 44.030", "Co 1.919 3.039 45.857", "Si -0.008 1.732 45.861", "Si -0.005 4.348 45.863", "Co -0.009 0.318 47.708", "Si 1.913 4.451 47.682", "Si -1.931 1.625 47.681", "Co 1.914 3.035 49.510", "Si -0.013 1.745 49.512", "Si -0.007 4.328 49.501", "Co -0.012 0.311 51.332", "Si 1.913 4.436 51.332", "Si -1.937 1.630 51.332", "Co 1.912 3.033 53.167", "Si -0.013 1.714 53.167", "Si -0.013 4.352 53.167", "Co -3.856 5.763 44.041", "Si -5.784 4.454 44.033", "Si -5.779 7.079 44.030", "Co -1.931 8.483 45.856", "Si -3.858 7.176 45.861", "Si -3.855 9.793 45.863", "Co -3.858 5.762 47.708", "Si -5.786 4.451 47.682", "Si -5.780 7.069 47.681", "Co -1.935 8.480 49.510", "Si -3.863 7.190 49.512", "Si -3.857 9.772 49.501", "Co -3.862 5.755 51.332", "Si -5.787 4.436 51.332", "Si -5.787 7.074 51.332", "Co -1.938 8.477 53.167", "Si -3.863 7.158 53.167", "Si -3.863 9.796 53.167"], "doped": ["Si -1.931 8.171 7.629", "Si -3.855 4.066 7.629", "Si -3.855 5.439 9.537", "Si -1.931 6.798 9.538", "Si -1.915 8.157 11.461", "Si -3.839 4.074 11.459", "Si -3.827 5.431 13.384", "Si -1.902 6.793 13.384", "Si -1.890 8.150 15.310", "Si -3.814 4.067 15.308", "Si -3.802 5.424 17.234", "Si -1.877 6.786 17.234", "Si 1.919 2.726 7.629", "Si -3.855 9.510 7.629", "Si 3.844 5.439 9.538", "Si -5.780 6.798 9.538", "Si 1.935 2.713 11.461", "Si -3.839 9.518 11.460", "Si 3.872 5.431 13.385", "Si -5.752 6.793 13.384", "Si 1.960 2.705 15.310", "Si -3.814 9.511 15.309", "Si 3.898 5.424 17.235", "Si -5.726 6.786 17.234", "Si -1.930 2.726 7.629", "Si -0.006 4.066 7.629", "Si -0.006 5.439 9.538", "Si 1.919 6.798 9.537", "Si -1.915 2.713 11.461", "Si 0.010 4.074 11.460", "Si 0.022 5.431 13.385", "Si 1.947 6.793 13.384", "Si -1.890 2.705 15.310", "Si 0.035 4.067 15.308", "Si 0.048 5.424 17.234", "Si 1.973 6.786 17.234", "H -1.930 7.303 6.412", "H -3.856 4.933 6.412", "H -5.779 7.303 6.413", "H -3.856 10.378 6.413", "H -1.930 1.859 6.412", "H -0.006 4.934 6.412", "Si -1.864 8.143 19.161", "Si -3.789 4.060 19.157", "Si -3.776 5.417 21.082", "Si -1.852 6.779 21.085", "Si -1.839 8.136 23.012", "Si -3.763 4.053 23.005", "Si -3.751 5.411 24.928", "Si -1.826 6.772 24.937", "Si -1.814 8.129 26.865", "Si -3.738 4.046 26.848", "Si -3.726 5.404 28.768", "Si -1.803 6.766 28.792", "Si -1.792 8.132 30.720", "Si -3.702 4.025 30.674", "Si 1.985 2.699 19.160", "Si -3.789 9.505 19.160", "Si 3.923 5.417 21.086", "Si -5.701 6.779 21.084", "Si 2.010 2.692 23.010", "Si -3.764 9.498 23.011", "Si 3.948 5.410 24.938", "Si -5.677 6.772 24.934", "Si 2.035 2.684 26.860", "Si -3.738 9.489 26.863", "Si 3.973 5.401 28.790", "Si -5.653 6.765 28.784", "Si 2.054 2.681 30.710", "Si -3.722 9.486 30.721", "Si -1.864 2.699 19.160", "Si 0.061 4.061 19.158", "Si 0.073 5.418 21.084", "Si 1.999 6.779 21.085", "Si -1.838 2.692 23.011", "Si 0.086 4.054 23.007", "Si 0.099 5.412 24.933", "Si 2.024 6.773 24.936", "Si -1.812 2.687 26.863", "Si 0.112 4.049 26.856", "Si 0.125 5.409 28.780", "Si 2.054 6.765 28.788", "Si -1.775 2.673 30.718", "Si 0.137 4.053 30.703", "Si -3.705 5.395 32.569", "Si -1.785 6.759 32.642", "Si -1.742 8.088 34.592", "Si -3.712 4.083 34.505", "Si -3.720 5.844 36.113", "Si -1.547 6.557 36.496", "Si -4.232 9.861 38.548", "La -1.567 9.314 37.460", "Si -3.946 7.429 38.460", "Co -3.853 5.828 40.084", "Si -5.836 4.535 40.435", "Si -5.848 7.120 40.336", "Co -1.994 8.532 42.156", "Si -3.915 7.157 42.136", "Si -3.937 9.830 42.199", "Si 3.997 5.389 32.658", "Si -5.621 6.733 32.614", "Si 2.092 2.638 34.525", "Si -3.708 9.467 34.595", "Si -3.878 10.977 36.438", "Si -5.797 7.014 36.613", "Si -0.181 4.333 38.539", "Co 1.693 2.959 38.435", "Si -0.207 1.816 38.656", "Co -0.094 0.331 40.317", "Si 1.768 4.413 40.347", "Si -2.051 1.646 40.421", "Co 1.859 3.033 42.158", "Si -0.090 1.706 42.208", "Si -0.080 4.338 42.234", "Si 0.154 5.425 32.620", "Si 2.078 6.780 32.669", "Si -1.774 2.735 34.579", "Si 0.210 3.999 34.476", "Si 0.384 5.257 36.414", "Si -1.878 1.562 36.617", "Si -2.856 4.985 38.163", "Co -2.123 2.926 38.479", "Si -0.109 7.079 38.646", "Co -0.116 5.711 40.363", "Si -2.015 4.362 40.425", "Si -1.955 7.205 40.323", "Co -2.034 3.028 42.235", "Si -0.104 7.152 42.212", "Si -3.905 4.427 42.154", "Co -0.073 5.757 44.039", "Si -2.002 4.459 44.045", "Si -1.987 7.106 44.011", "Co -1.984 3.040 45.861", "Si -0.057 7.178 45.861", "Si -3.904 4.373 45.837", "Co -0.042 5.756 47.702", "Si -1.969 4.453 47.679", "Si -1.961 7.072 47.677", "Co -1.952 3.036 49.508", "Si -0.029 7.184 49.504", "Si -3.875 4.332 49.500", "Co -0.012 5.755 51.332", "Si -1.937 4.436 51.332", "Si -1.937 7.074 51.332", "Co -1.938 3.033 53.167", "Si -0.013 7.158 53.167", "Si -3.863 4.352 53.167", "Co -0.064 0.320 44.040", "Si 1.861 4.432 44.029", "Si -1.993 1.613 44.047", "Co 1.870 3.035 45.862", "Si -0.055 1.730 45.861", "Si -0.054 4.343 45.861", "Co -0.041 0.314 47.704", "Si 1.883 4.451 47.682", "Si -1.965 1.623 47.681", "Co 1.898 3.034 49.508", "Si -0.027 1.740 49.507", "Si -0.024 4.330 49.505", "Co -0.012 0.311 51.332", "Si 1.913 4.436 51.332", "Si -1.937 1.630 51.332", "Co 1.912 3.033 53.167", "Si -0.013 1.714 53.167", "Si -0.013 4.352 53.167", "Co -3.910 5.789 43.990", "Si -5.840 4.454 44.028", "Si -5.839 7.094 44.015", "Co -1.973 8.490 45.853", "Si -3.902 7.170 45.844", "Si -3.902 9.792 45.854", "Co -3.885 5.762 47.697", "Si -5.813 4.454 47.678", "Si -5.811 7.064 47.680", "Co -1.949 8.481 49.507", "Si -3.877 7.184 49.508", "Si -3.875 9.774 49.506", "Co -3.862 5.755 51.332", "Si -5.787 4.436 51.332", "Si -5.787 7.074 51.332", "Co -1.938 8.477 53.167", "Si -3.863 7.158 53.167", "Si -3.863 9.796 53.167"]}, "notes_on_the_results": {"warnings": ["At the interface r²SCAN puts La 1.42 eV lower in place of Si, so the main values aren't those of its lowest site.", "In r²SCAN the segregation energy from CoSi₂ changes by +0.54 eV at the lower density, so the main value isn't a lone dopant's."]}, "run_times": ["r²SCAN relaxation in our DFT code, 34 runs (183 to 366 atoms): 172 to 623 s each on 16 vCPUs (AMD EPYC).", "search of the dopant's sites with the learned potential PET-MAD (183 atoms): 1,263 s on 16 vCPUs (AMD EPYC).", "r²SCAN single point in our DFT code, 19 runs (2 to 183 atoms): 3 to 576 s each on 16 vCPUs (AMD EPYC).", "HSE06 single point in our DFT code, 8 runs (183 atoms): 323 to 467 s each on 32 vCPUs (AMD EPYC).", "HSE06 single point in our DFT code (2 atoms): 7 s on 16 vCPUs (AMD EPYC).", "HSE06 single point in our DFT code (3 atoms): 26 s on 16 vCPUs (AMD EPYC).", "r²SCAN relaxation in our DFT code, 3 runs (366 atoms): 449 to 675 s each on 32 vCPUs (AMD EPYC).", "r²SCAN single point in our DFT code, 3 runs (366 atoms): 238 to 558 s each on 32 vCPUs (AMD EPYC).", "r²SCAN band edges of a bulk crystal in our DFT code, 2 runs (2 atoms): 5 s each on 16 vCPUs (AMD EPYC).", "HSE06 band edges of a bulk crystal in our DFT code (2 atoms): 7 s on 16 vCPUs (AMD EPYC)."]}